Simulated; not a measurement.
{"reaction": "TeH(SiH3) → Te + SiH4", "what": "Reductive elimination of H–SiH3 from hydrido(silyl)tellurium, in the gas", "ligands": {"SiH3": "silyl"}, "about": "Each species is calculated as one uncharged molecule in vacuum, in its lowest form found, whatever its form in a real solid, liquid or vapour. Molecules are chosen to fill series, and some have never been made.", "series": ["Reductive elimination of H–SiH3 from MH(SiH3), in the gas", "Reductive elimination of H–X from TeHX, in the gas"], "method": {"program": "The DFT code, in Gaussian basis sets, with all electrons and scalar relativity (X2C).", "structures": "Shapes, conformers and spins were searched with the learned potential OrbMol-v2. The lowest few of each spin were then relaxed in PBE0-D3(BJ), which also gave the harmonic vibrations. That used x2c-TZVPPall on C and H, and the energies' basis on other atoms.", "energies": "Single points on those structures, each with a search for lower electronic states, in x2c-TZVPPall (quadruple zeta from K on) with added diffuse functions, and with no counterpoise correction. Open shells are unrestricted, and so is a singlet where that lowers it. Each species has the spin that is lowest in ωB97M-V, which is the main method. ωB97M(2) is a double hybrid.", "CCSD(T)": "On restricted Hartree–Fock orbitals, in x2c-TZVPPall, plus MP2's change on going to x2c-QZVPPall with added diffuse functions. Hf to Hg instead have cc-pwCVTZ-PP and cc-pwCVQZ-PP, with core potentials. The valence is correlated, with any shells just under it, and the rest is frozen. It isn't extrapolated to a complete basis.", "thermal_terms": "An ideal gas at 1 bar, of rigid rotors with PBE0-D3(BJ)'s unscaled harmonic vibrations. The entropy of modes under about 100 cm⁻¹ is damped by Grimme's formula. Only one conformer counts, so entropies and free energies of floppy molecules are rough. All the methods share these terms, and the spin–orbit shift.", "charges_and_bond_orders": "Intrinsic charges and spin populations come from the DFT code's own form of intrinsic atomic orbitals, and bond orders are Wiberg–Mayer indices in similar orbitals.", "spin_orbit_coupling": "Only degenerate radicals' first-order lowering is counted, from their PBE0 orbitals, or for a free atom from the DFT code's built-in PBE atom."}, "check_against_measurements": "This reaction counts as unchecked, as the check had too few cases like it. On 16 measured enthalpies of reductive elimination (of H2, CH4, SiH4 or a halogen, mostly from groups 13 and 14), ωB97M-V is off by a mean of 11 kJ/mol (3.7%), and passes the marks that were set beforehand.", "check_of_the_search": "Of 139 random reactions that were searched again, with 2.5 times the effort and other random starts, 0 of 263 species and 2 of 32 saddles came out over 4 kJ/mol lower. The largest fall in a barrier was 41 kJ/mol (13%). The reaction enthalpies moved by a mean of 0.1 kJ/mol (0.04%). That leaves out 1 whose repeat hadn't ended.", "doubts": ["Te has a degenerate ground state, whose spin–orbit lowering (about 27 kJ/mol to first order) is treated only roughly, and may be missed in part or wholly. Every method shares that error."], "products_less_reactants": {"enthalpy_at_298_K_kJ_per_mol": {"ωB97M-V": 146.7, "PBE0-D3(BJ)": 166.3, "r²SCAN-D4": 158.5, "ωB97M(2)": 155.6, "CCSD(T)": 150.5}, "agreement": "The 5 values agree on its sign. They span 20 kJ/mol, or 13% of ωB97M-V's.", "its_parts_kJ_per_mol": {"ωB97M-V electronic energy": 172.0, "spin–orbit shift": -26.6, "PBE0-D3(BJ) zero-point energy": -0.8, "heating to 298 K": 2.2}, "PBE0-D3(BJ)_entropy_at_298_K_J_per_mol_K": 90, "ωB97M-V_Gibbs_energy_at_1_bar_kJ_per_mol": {"298 K": 120, "500 K": 102, "700 K": 84}, "D3(BJ)_dispersion's_part_of_PBE0's_value_kJ_per_mol": 6.7}, "barrier": {"path": "One step, in the reactant's spin, in which a hydrogen moves from the centre to the ligand, which leaves. No other mechanism was searched, and one may be faster. No saddle in the product's spin was searched, nor the crossing to it, so the real rate may be higher or lower by powers of ten.", "no_result": "The learned potential OrbMol-v2 found a saddle point, but neither PBE0-D3(BJ) nor ωB97M-V gave one from it that joins these reactants and products. That doesn't show that there is none."}, "species": [{"species": "TeH(SiH3)", "name": "hydrido(silyl)tellurium", "formula": "H4SiTe", "spin": "singlet", "starts_relaxed": {"by the learned potential": 24, "by DFT, until clearly higher": 3}, "in_PBE0-D3(BJ)": {"bonds_to_the_centre": [{"ligand": "H", "count": 1, "distances_Å": {"Te–H": 1.658}, "bond_order": 0.99, "relaxed_force_constant_N_per_m": 272, "ligand's_intrinsic_charge_e": -0.01}, {"ligand": "SiH3", "count": 1, "distances_Å": {"Te–Si": 2.495}, "bond_order": 1.04, "relaxed_force_constant_N_per_m": 167, "ligand's_intrinsic_charge_e": 0.09}], "angles_degrees": {"H–Te–Si": [92]}, "centre's_charge_e": {"intrinsic": -0.08, "Bader": -0.24}, "dipole_moment_D": 0.57, "highest_filled_level_eV": -6.57, "orbital_gap_eV": 5.69, "zero_point_energy_kJ_per_mol": 82.1, "entropy_at_298_K_J_per_mol_K": 298, "strongest_harmonic_infrared_bands_[cm⁻¹,km/mol]": [[882, 342], [926, 40], [950, 48], [2220, 76], [2237, 149]], "atoms_Å": "Te 0.000 0.000 0.000; H -1.066 -0.266 1.242; Si -1.242 2.035 -0.734; H -2.633 1.707 -1.131; H -1.267 3.067 0.331; H -0.490 2.541 -1.908"}}, {"species": "Te", "name": "tellurium atom", "formula": "Te", "spin": "triplet", "⟨S²⟩_in_ωB97M-V": 2.003, "spins_tried": ["singlet", "triplet"], "electronic_energies_of_other_low_spins_over_this_one_kJ_per_mol": {"broken-symmetry singlet (a mixture of spins, with ⟨S²⟩ = 1.01 in ωB97M-V)": {"ωB97M-V": 29.7, "PBE0-D3(BJ)": 32.4, "r²SCAN-D4": 31.2, "ωB97M(2)": 35.5}}, "in_PBE0-D3(BJ)": {"centre's_intrinsic_spin_population": 2.0, "dipole_moment_D": 0.0, "highest_filled_level_eV": -6.29, "orbital_gap_eV": 2.26, "zero_point_energy_kJ_per_mol": 0.0, "entropy_at_298_K_J_per_mol_K": 183, "atoms_Å": "Te 0.000 0.000 0.000"}}, {"species": "SiH4", "name": "silane", "formula": "H4Si", "smiles": "[SiH4]", "spin": "singlet"}], "run_times": ["search over shapes, conformers and spins, with the learned potential OrbMol-v2, 2 runs (5 to 6 atoms): 10 to 23 s each on 4 vCPUs (AMD EPYC).", "PBE0-D3(BJ) relaxations and vibrations, in the DFT code, 3 runs (1 to 6 atoms): 10 to 73 s each on 4 vCPUs (AMD EPYC).", "single points in four functionals, with PBE0's charges and bond orders, in the DFT code, 4 runs (1 to 6 atoms): 12 to 26 s each on 4 vCPUs (AMD EPYC).", "PBE0 single points without and with spin–orbit coupling, in the DFT code, 3 runs (1 to 6 atoms): 2 to 10 s each on 4 vCPUs (AMD EPYC).", "CCSD(T) in a triple-zeta basis, and MP2 in a quadruple-zeta one, in the DFT code (6 atoms): 14 s on 8 vCPUs (AMD EPYC).", "CCSD(T) in a triple-zeta basis, and MP2 in a quadruple-zeta one, in the DFT code, 2 runs (1 to 5 atoms): 5 to 10 s each on 4 vCPUs (AMD EPYC).", "search for the saddle point, with the learned potential OrbMol-v2 (6 atoms): 51 s on 4 vCPUs (AMD EPYC).", "PBE0-D3(BJ) saddle search and vibrations, in the DFT code (6 atoms): 1,632 s on 4 vCPUs (AMD EPYC).", "ωB97M-V saddle search, relaxations and vibrations, in the DFT code (6 atoms): 933 s on 4 vCPUs (AMD EPYC)."]}